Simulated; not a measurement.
{"formula": "BaSr2CoF8", "space_group": "P2/m", "property": "band gap and magnetic moments under pressure", "method": {"name": "r²SCAN+U (U = 2.3 eV on Co), from cells of slightly less and more volume with the shape and atoms relaxed, at 0 K", "program": "dft", "known_error": "In our tests of r²SCAN on nine mostly stiff crystals without moments, the gap's dE/d ln V was on average 1.0 eV from the measured one and its dE/dP 7 meV per GPa, though a soft crystal's error per GPa can be many times that, and those tests say nothing of a magnet's slopes."}, "notes": ["The remaining notes are on the crystal's structure and ground state.", "In our tests on five chlorides and bromides, the gap in r²SCAN with a U was up to 1.5 eV too narrow. We have tested no fluoride, whose gap may be several eV too narrow.", "r²SCAN+U can choose the wrong magnetic order, or give one to a crystal that really has none."], "caution": "Some of these results are doubtful; see the notes after them.", "values": {"gap_slope_with_pressure_meV_per_GPa": 5.6, "gap_slope_with_log_volume_eV": -0.4, "least_direct_gap_slope_with_log_volume_eV": -0.4, "log_moment_slope_with_log_volume": 0.02, "hydrostatic_bulk_modulus_GPa": 71.1}, "structure": {"cell": {"a": 4.215, "b": 7.946, "c": 5.637, "beta": 95.58}, "sites": [["Ba", "1a", 0, 0, 0], ["Sr", "2l", 0.5, 0.2692, 0.5], ["Co", "1b", 0, 0.5, 0], ["F", "2m", 0.4756, 0, 0.7299], ["F", "2n", 0.4183, 0.5, 0.2193], ["F", "4o", 0.0418, 0.2871, 0.7595]], "relaxed_in": "r²SCAN+U (U = 2.3 eV on Co)", "starting_structure": "a calculated one from the Alexandria database"}, "ground_state": {"method": "r²SCAN+U", "program": "dft", "energy_above_hull_meV_per_atom": 87, "band_gap_eV": 4.47, "magnetic_order": "antiferromagnetic"}, "notes_on_the_results": {"notes": ["With 2% less and more volume (steps of 0.02 in ln V), and the shape and atoms relaxed, in the same magnetic order, the pressure changes by +1.49 and −1.35 GPa, which is a bulk modulus of 71.1 GPa. Each 1% of volume changes a by 0.47%, b by 0.28% and c by 0.26%, and the angles too.", "The r²SCAN+U gap changes by +8 meV when squeezed and by −8 meV when stretched, so dE/d ln V is −0.40 eV and dE/dP is 5.6 meV per GPa.", "The gap stays direct, so the least direct gap has nearly the same slope.", "The integral of the spin density's size, which is 0.25 μB per atom, changes by −0.05% when squeezed and by +0.04% when stretched, so d ln m/d ln V is 0.02.", "A slope of under 1 eV in the volume is within the method's error, so even its sign is unsure."]}, "run_times": {"this_property": ["r²SCAN+U relaxation in a fixed cell, 7 runs (24 atoms, 120 k-points, spin-polarised): from 38 s (3 steps) to 91 s (5 steps) on 16 vCPUs (Intel Xeon), summing to 7.5 min.", "r²SCAN+U single point with band energies, 3 runs (24 atoms, 120 k-points, bands at 21 k-points, spin-polarised): 23 to 64 s each on 16 vCPUs (Intel Xeon), summing to 2.2 min.", "Together these used 2.6 vCPU-hours."]}}